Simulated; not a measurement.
{"formula": "CaAg2Zn9", "space_group": "R-3m", "property": "optical response and colour of a metal", "method": {"name": "r²SCAN", "program": "dft", "known_error": "In our tests on 21 metals, its reflectance near 633 nm missed the measured one by 4 percentage points in the median, but by 19 to 28 in copper, TiN and AuAl₂, and in an earlier test by 38 in VN."}, "notes": ["The spectrum is that of independent particles, without local fields or spin–orbit coupling. The free electrons' damping isn't calculated, but taken as 0.1 eV. The transitions between bands are smeared by 0.1 eV, and their lifetimes, which would smooth peaks and dips, are left out.", "A reflectance is a flat surface's at normal incidence, and the colour is that of its mirror reflection in daylight. They and ε are means over polarisations. The film is free-standing and has that mean ε, and the sunlight is AM1.5G. The sphere is far smaller than the wavelength, and a value for a range is a mean over photon energy. The dip is the lowest clear local minimum from 390 to 750 nm, and its place is only rough.", "The lowest plasmon is taken as the first energy at which ε₁ rises through zero with an ε₂ under 2, or under 5 if that zero is sharp. The strongest peak of energy loss can lie far higher. Over 8 eV ε₁ often grazes zero, so the plasmon can be many eV wide, and another zero could have counted. Its energy hasn't been tested against measurement."], "values": {"unscreened_plasma_energy_of_free_electrons_eV": 3.86, "least_unscreened_plasma_energy_over_polarisations_eV": 3.67, "polarisation_of_plasmon_and_onset": "none, as they are those of the mean ε", "lowest_plasmon_eV": 11.31, "interband_onset_eV": null, "reflectance_percent": {"450 nm": 68, "550 nm": 63, "633 nm": 63, "650 nm": 63}, "permittivity_at_633_nm": {"ε1": -6.5, "ε2": 28}, "dip_in_reflectance": {"wavelength_nm": 530, "reflectance_percent": 63}, "interband_ε2": {"0.5 eV": 81, "0.75 eV": 54, "1 eV": 68, "1.25 eV": 54, "1.5 eV": 38, "2 eV": 28, "3 eV": 16, "5 eV": 3.7}, "plasmonic_quality_−ε1/ε2_at_633_nm": 0.23, "colour_CIELAB": {"L*": 84, "a*": 1, "b*": -3, "C*": 4}, "sunlight_absorbed_by_an_opaque_piece_percent": 32, "daylight_through_a_10_nm_film_percent": 15, "width_of_hyperbolic_range_eV": 0.0, "absorption_of_a_small_sphere_in_water_um2_per_um3": {"400 to 700 nm": 10, "700 to 1350 nm": 3.2}, "mean_interband_ε2_from_800_to_2500_nm": 57}, "structure": {"cell": {"a": 5.15, "c": 24.822}, "sites": [["Ca", "3a", 0, 0, 0], ["Ag", "6c", 0, 0, 0.1404], ["Zn", "3b", 0, 0, 0.5], ["Zn", "6c", 0, 0, 0.3334], ["Zn", "18h", 0.1641, 0.8359, 0.2468]], "relaxed_in": "r²SCAN", "starting_structure": "a calculated one from the Alexandria database"}, "ground_state": {"method": "r²SCAN", "program": "dft", "energy_above_hull_meV_per_atom": 33, "magnetic_order": "none"}, "notes_on_the_results": {"notes": ["The free electrons' plasma energy is 3.86 eV (4.0 across c and 3.7 along c). The mean ε₁ first rises through zero at 0.67 eV, but with an ε₂ of 62 that is too damped to count as a plasmon. The lowest zero that is sharp, or has little loss, is the plasmon at 11.31 eV.", "Up to 8 eV, the mean ε₂ of the transitions between bands has a local peak of 69 at 1.0 eV. It is already over 1 at 0.3 eV, the lowest energy that is looked at, so no onset is given. A clear window, in which it stays under 1 just above the plasmon, is looked for only where the plasmon lies under 5 eV.", "At 633 nm, depending on the polarisation, it reflects 61% across c and 68% along c, a contrast of 8 points by the unrounded values.", "The absorption of a small sphere of it in water has no strong, clear peak between 0.5 and 5 eV, but rises to 114 μm² per μm³ by 5 eV. The sphere's plasmon needs ε₁ near −3.5 and a small ε₂.", "From 1.02 eV to 1.43 eV, ε₁ is negative for one polarisation and positive for another, and that is the widest of several such stretches. But to count as hyperbolic it has to be larger in size than ε₂ in both, and no such range is 0.05 eV wide. Within that stretch it comes nearest at 1.15 eV, where ε is −19 + 67i across c and 16 + 63i along c."]}, "run_times": {"this_property": ["r²SCAN single point with independent-particle optics (12 atoms, 338 k-points, 169-point k-mesh for the optics, 142 bands, k·p interpolation between the k-points): 86 s on 4 vCPUs (AMD EPYC)."]}}